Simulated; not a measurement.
{"formula": "Pd12Sn3As", "space_group": "P4/mmm", "property": "orbital make-up of the electronic states", "method": {"name": "r²SCAN, with Löwdin's projections of the states", "program": "our DFT code", "known_error": "In our tests on 61 crystals, our DFT code and VASP agreed within 0.05 eV on a centre and 1 point on a share nine times in ten, but another choice of orbitals often changes a share by 10 to 60% of itself, and typically moves a centre by 0.1 eV, or by 0.3 for an early metal's d and 0.7 for a metal's p."}, "notes": ["Our DFT code projects the states on free atoms' orbitals, made orthogonal by Löwdin's method, and our own script averages over energy, so counts and shares are approximate.", "A shell's centre is the mean energy of the middle 80% of its filled states, over all its element's atoms, and its marks are the means around their 10% and 90% points. Its count includes its share of the bonds, so a formally empty shell has one too.", "Energies are from the Fermi level, and states are counted down to −12 eV, or −17 for Sn 5s, Sn 5p, As 4s and As 4p. A shell may have gaps between its marks, so its centre is a mean and needn't be a level. Weight in a distant band can pull a mark far out, and the centre too.", "Densities of states are of both spins, and are converged to about 5%, except beside narrow peaks and in dips. Those at the Fermi level are averaged over about 0.1 eV, so beside a steep edge they take in its tail.", "The rest of the states lies in shells that aren't named, such as most elements' outer s, or in no orbital, as between the atoms. Most metals' empty p shells aren't projected on, so their neighbours' counts and shares take in part of that weight.", "These states are calculated without spin–orbit coupling, which would split Sn 5p."], "structure": {"cell": {"a": 3.988, "c": 15.89}, "sites": [["Pd", "1a", 0, 0, 0], ["Pd", "1b", 0, 0, 0.5], ["Pd", "2g", 0, 0, 0.2538], ["Pd", "4i", 0, 0.5, 0.1266], ["Pd", "4i", 0, 0.5, 0.3794], ["Sn", "1c", 0.5, 0.5, 0], ["Sn", "2h", 0.5, 0.5, 0.2515], ["As", "1d", 0.5, 0.5, 0.5]], "relaxed_in": "r²SCAN", "starting_structure": "a calculated one from the Alexandria database"}, "values": {"filled_shells": {"Pd 4d": {"electrons_per_atom": 9.3, "centre_eV": -3.01, "lower_mark_eV": -5.0, "upper_mark_eV": -1.2}, "Sn 5s": {"electrons_per_atom": 1.4, "centre_eV": -7.86, "lower_mark_eV": -9.7, "upper_mark_eV": -1.2}, "Sn 5p": {"electrons_per_atom": 2.4, "centre_eV": -4.53, "lower_mark_eV": -6.1, "upper_mark_eV": -1.8}, "As 4s": {"electrons_per_atom": 1.7, "centre_eV": -11.5, "lower_mark_eV": -12.8, "upper_mark_eV": -2.5}, "As 4p": {"electrons_per_atom": 3.2, "centre_eV": -5.03, "lower_mark_eV": -6.5, "upper_mark_eV": -1.5}}, "states_at_the_fermi_level_per_eV_per_atom": 0.22, "mean_states_per_eV_per_atom_in_ranges_from_the_fermi_level": {"−1.5 to 0 eV": 0.75, "−0.3 to 0 eV": 0.15, "0 to 0.3 eV": 0.34, "0 to 1.5 eV": 0.42}, "shares_at_the_fermi_level_percent": {"Pd 4d": 57, "As 4p": 19, "Sn 5p": 12, "Sn 5s": 1, "As 4s": 1, "the rest": 10}, "states_at_the_fermi_level_per_eV_per_atom_of_its_element": {"Pd 4d": 0.17, "Sn 5s": 0.015, "Sn 5p": 0.14, "As 4s": 0.04, "As 4p": 0.66}}, "ground_state": {"method": "r²SCAN", "program": "our DFT code", "energy_above_hull_meV_per_atom": 48, "magnetic_order": "none"}, "notes_on_the_results": {"notes": ["Within 1.5 eV of the Fermi level the density of states, per eV and atom and averaged over about 0.1 eV, is highest (1.71) at the lower end of that range. Within 1.5 eV of the Fermi level it is lowest (0.14) at −0.25 eV."]}, "run_times": {"this_property": ["Our DFT code, r²SCAN single point with density of states (16 atoms, 243 k-points, 1,445-point k-mesh for the density of states): 49 s on 16 vCPUs (Intel Xeon)."]}}